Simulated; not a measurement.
{"formula": "CaZn2Sn2", "space_group": "C2/m", "property": "optical response and colour of a metal", "method": {"name": "r²SCAN", "program": "dft", "known_error": "In our tests on 21 metals, its reflectance near 633 nm missed the measured one by 4 percentage points in the median, but by 19 to 28 in copper, TiN and AuAl₂, and in an earlier test by 38 in VN."}, "notes": ["The spectrum is that of independent particles, without local fields or spin–orbit coupling. The free electrons' damping isn't calculated, but taken as 0.1 eV. The transitions between bands are smeared by 0.1 eV, and their lifetimes, which would smooth peaks and dips, are left out.", "A reflectance is a flat surface's at normal incidence, and the colour is that of its mirror reflection in daylight. They and ε are means over polarisations. The film is free-standing and has that mean ε, and the sunlight is AM1.5G. The sphere is far smaller than the wavelength, and a value for a range is a mean over photon energy. The dip is the lowest clear local minimum from 390 to 750 nm, and its place is only rough.", "The lowest plasmon is taken as the first energy at which ε₁ rises through zero with an ε₂ under 2, or under 5 if that zero is sharp. The strongest peak of energy loss can lie far higher. Over 8 eV ε₁ often grazes zero, so the plasmon can be many eV wide, and another zero could have counted. Its energy hasn't been tested against measurement.", "The remaining notes are on the crystal's structure and ground state.", "r²SCAN puts grey tin, the reference for Sn, about 0.1 eV per atom too far below white tin, the metal (against the real difference in Mehl et al., arXiv:2010.07168). So a metal's formation energy can be about 0.1 eV too high for each Sn atom, as our fit to measured intermetallics also finds, with a wide scatter. That changes its energy above the hull only where elemental Sn is a competing phase."], "values": {"unscreened_plasma_energy_of_free_electrons_eV": 1.89, "least_unscreened_plasma_energy_over_polarisations_eV": 1.33, "polarisation_of_plasmon_and_onset": "in the direction in which the crystal conducts best", "lowest_plasmon_eV": 12.63, "interband_onset_eV": null, "reflectance_percent": {"450 nm": 62, "550 nm": 58, "633 nm": 62, "650 nm": 62}, "permittivity_at_633_nm": {"ε1": 0.85, "ε2": 35}, "dip_in_reflectance": {"wavelength_nm": 550, "reflectance_percent": 58}, "interband_ε2": {"0.5 eV": 9.8, "0.75 eV": 23, "1 eV": 24, "1.25 eV": 34, "1.5 eV": 43, "2 eV": 33, "3 eV": 24, "5 eV": 5.0}, "colour_CIELAB": {"L*": 81, "a*": 3, "b*": -3, "C*": 4}, "sunlight_absorbed_by_an_opaque_piece_percent": 40, "daylight_through_a_10_nm_film_percent": 14, "width_of_hyperbolic_range_eV": 0.0, "absorption_of_a_small_sphere_in_water_um2_per_um3": {"400 to 700 nm": 8.9, "700 to 1350 nm": 2.2}, "mean_interband_ε2_from_800_to_2500_nm": 28}, "structure": {"cell": {"a": 6.529, "b": 6.421, "c": 6.374, "beta": 118.55}, "sites": [["Ca", "2a", 0, 0, 0], ["Zn", "4h", 0, 0.197, 0.5], ["Sn", "4i", 0.4271, 0, 0.7475]], "relaxed_in": "r²SCAN", "starting_structure": "a calculated one from the Alexandria database"}, "ground_state": {"method": "r²SCAN", "program": "dft", "energy_above_hull_meV_per_atom": 58, "magnetic_order": "none"}, "notes_on_the_results": {"notes": ["The free electrons' plasma energy is 1.89 eV (2.6 at 5° from c, 1.5 along b and 1.3 nearly perpendicular to the bc plane). The plasmon is given for light polarised in the direction in which the crystal conducts best. That polarisation's ε₁ first rises through zero at 0.32 eV, but with an ε₂ of 22 that is too damped to count as a plasmon. The lowest zero that is sharp, or has little loss, is the plasmon at 12.63 eV.", "Up to 8 eV, the mean ε₂ of the transitions between bands has a local peak of 44 at 1.6 eV. For light polarised in the direction in which the crystal conducts best, the ε₂ of the transitions between bands is already over 1 at 0.3 eV, the lowest energy that is looked at, so no onset is given. A clear window, in which it stays under 1 just above the plasmon, is looked for only where the plasmon lies under 5 eV.", "At 633 nm, by axis, ε is −6.6 + 34i along c, 3.9 + 29i along b and 5.3 + 42i perpendicular to the bc plane. Depending on the polarisation, the reflectance runs from 58 to 65%, a contrast of 8 points by the unrounded values.", "The absorption of a small sphere of it in water has no strong, clear peak between 0.5 and 5 eV, but rises to 87 μm² per μm³ by 5 eV. The sphere's plasmon needs ε₁ near −3.5 and a small ε₂.", "From 1.75 eV to 2.69 eV, ε₁ is negative for one polarisation and positive for another. But to count as hyperbolic it has to be larger in size than ε₂ in both, and no such range is 0.05 eV wide. Within that stretch it comes nearest at 2.09 eV, where ε is −5.6 + 28i along c and 5.0 + 25i along b."]}, "run_times": {"this_property": ["r²SCAN single point with independent-particle optics (5 atoms, 512 k-points, 256-point k-mesh for the optics, 71 bands, k·p interpolation between the k-points): 60 s on 4 vCPUs (AMD EPYC)."]}}